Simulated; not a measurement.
{"formula": "FeSbSe", "space_group": "P2_1/c", "property": "effective masses", "method": {"name": "r²SCAN without spin–orbit coupling or phonons, as the bare bands' conductivity masses, averaged over each edge's carriers at 300 K", "program": "The DFT code and BoltzTraP2 26.3.1"}, "notes": ["A carrier's mass is the harmonic mean over directions.", "The distance to the next band is the least at one k-point, among the states within 0.1 eV of the edge.", "Spin–orbit coupling on its heavy atoms can change the masses markedly.", "Coordinates of k are in the reciprocal axes of the conventional cell."], "caution": "Some of these results are doubtful; see the notes after them.", "structure": {"cell": {"a": 6.205, "b": 6.099, "c": 6.211, "beta": 113.35}, "sites": [["Fe", "4e", 0.2096, 0.0089, 0.202], ["Sb", "4e", 0.3569, 0.638, 0.1248], ["Se", "4e", 0.1461, 0.1376, 0.8278]], "relaxed_in": "r²SCAN", "starting_structure": "a calculated one from the Materials Project"}, "values": {"electron_mass_mₑ": 3.2, "electron_masses_by_direction_mₑ": {"along c": 1.8, "along b": 4.3, "normal to the bc plane": 5.8}, "electron_density_of_states_mass_mₑ": 7.5, "effective_density_of_conduction_states_at_300_K_per_cm3": 5.1e+20, "conduction_bottom_at": "near k = (0.11, 0.02, 0.01)", "distance_to_the_next_conduction_band_eV": 0.03, "hole_mass_mₑ": 1.7, "hole_masses_by_direction_mₑ": {"along b": 1.5, "at 7° from the normal to the ab plane": 1.6, "at 7° from a": 2.4}, "hole_density_of_states_mass_mₑ": 2.9, "effective_density_of_valence_states_at_300_K_per_cm3": 1.3e+20, "valence_top_at": "near k = (0.52, 0, −0.27)", "distance_to_the_next_valence_band_eV": 0.0}, "ground_state": {"method": "r²SCAN", "program": "dft", "energy_above_hull_meV_per_atom": 137, "magnetic_order": "none"}, "notes_on_the_results": {"notes": ["HSE06 puts the conduction bottom at zone-boundary point k = (0.5, 0, 0), so the electrons' masses may differ from these.", "The remaining notes are on the crystal's structure and ground state.", "Without spin–orbit coupling, a narrow gap in r²SCAN of a compound of Sb, Te, Hg or Tl can be too wide as well as too narrow."], "on_the_method": {"known_error": "We have no test on bands as narrow as its electrons', whose masses depend strongly on the functional, and whose real carriers often hop as small polarons."}}, "run_times": {"this_property": ["r²SCAN single point with band energies, 6 runs (12 atoms, 5×5×5 k-mesh): from 7 s (bands at 75 k-points) to 18 s (bands at 320 k-points) on 16 vCPUs (AMD EPYC), summing to 76 s.", "r²SCAN single point with band energies (12 atoms, 5×5×5 k-mesh, bands at 2 k-points): 14 s on 4 vCPUs (AMD EPYC).", "BoltzTraP2, band interpolation and Boltzmann transport (12 atoms, 8 bands, 632 irreducible k-points): 40 s on 4 vCPUs (AMD EPYC).", "Together these used 24 vCPU-minutes."]}}